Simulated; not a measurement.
{"series": "The ions of As(NHtBu)X2, in the gas", "what_changes": "the ligand X", "about": "These values are gathered from the members' own records, and the series may have further members that aren't given here. A pair of members is compared in the methods that have both. The methods disagree on it if two put it in opposite orders, each by more than any stated margin, and it's otherwise too close to tell if one is within that margin. Signs are counted likewise. A percentage is null where the mean size is within the margin. Agreement between methods doesn't show that they're right.", "quantities": [{"quantity": "the vertical ionisation energy, in eV", "methods_and_checks": ["Single points in PySCF, in a triple-zeta basis with diffuse functions (quadruple zeta for CCSD(T)), on ωB97X-D3(BJ) structures, with a shared spin–orbit shift and, unless the value is vertical, zero-point energy. A member may never have been made. The check that follows covers only the members that are marked as within it. On 58 measured vertical ionisation energies of main-group molecules (all closed-shell, and mostly halides, hydrides and organics), ωB97M-V is off by a mean of 0.14 eV (1.3%), which passes the limit of 3% that was set beforehand, as do its trends."], "members": [{"member": "AsH2(NHtBu) (X = H)", "ωB97M-V": 8.71, "PBE0-D3(BJ)": 8.54, "r²SCAN-D4": 8.45, "B2GP-PLYP-D3(BJ)": 8.72, "CCSD(T)": 8.8}, {"member": "AsMe2(NHtBu) (X = Me)", "ωB97M-V": 8.33, "PBE0-D3(BJ)": 8.12, "r²SCAN-D4": 8.01, "B2GP-PLYP-D3(BJ)": 8.34, "CCSD(T)": 8.43}, {"member": "AsCl2(NHtBu) (X = Cl)", "ωB97M-V": 9.32, "PBE0-D3(BJ)": 9.12, "r²SCAN-D4": 8.99, "B2GP-PLYP-D3(BJ)": 9.33, "CCSD(T)": 9.39}], "agreement": {"margin": 0.05, "all methods": {"on_each_member's_sign": {"agree": 3, "disagree": 0}, "on_each_pair's_order": {"agree": 3, "disagree": 0}}, "PBE0-D3(BJ) against ωB97M-V": {"on_each_member's_sign": {"agree": 3, "disagree": 0}, "on_each_pair's_order": {"agree": 3, "disagree": 0}, "mean_difference": -0.193, "mean_absolute_difference_as_percent_of_the_mean_size": 2.2, "mean_absolute_difference_in_changes_between_members_as_percent_of_their_mean_size": 4.0}, "r²SCAN-D4 against ωB97M-V": {"on_each_member's_sign": {"agree": 3, "disagree": 0}, "on_each_pair's_order": {"agree": 3, "disagree": 0}, "mean_difference": -0.303, "mean_absolute_difference_as_percent_of_the_mean_size": 3.5, "mean_absolute_difference_in_changes_between_members_as_percent_of_their_mean_size": 7.1}, "B2GP-PLYP-D3(BJ) against ωB97M-V": {"on_each_member's_sign": {"agree": 3, "disagree": 0}, "on_each_pair's_order": {"agree": 3, "disagree": 0}, "mean_difference": 0.01, "mean_absolute_difference_as_percent_of_the_mean_size": 0.1, "mean_absolute_difference_in_changes_between_members_as_percent_of_their_mean_size": 0.0}, "CCSD(T) against ωB97M-V": {"on_each_member's_sign": {"agree": 3, "disagree": 0}, "on_each_pair's_order": {"agree": 3, "disagree": 0}, "mean_difference": 0.0867, "mean_absolute_difference_as_percent_of_the_mean_size": 1.0, "mean_absolute_difference_in_changes_between_members_as_percent_of_their_mean_size": 3.0}}}, {"quantity": "the adiabatic ionisation energy, in eV", "methods_and_checks": ["Single points in PySCF, in a triple-zeta basis with diffuse functions (quadruple zeta for CCSD(T)), on ωB97X-D3(BJ) structures, with a shared spin–orbit shift and, unless the value is vertical, zero-point energy. A member may never have been made. Each ion has the lowest form that any start reached. Other isomers weren't searched for, and may lie lower. The check that follows covers only the members that are marked as within it. On 34 measured adiabatic ionisation energies of main-group molecules (mostly small hydrides, halides and alkyls, and none of Ga, In, Sn or Zn), ωB97M-V is off by a mean of 0.16 eV (1.6%), which passes the limit of 3% that was set beforehand, as do its trends."], "members": [{"member": "AsH2(NHtBu) (X = H)", "note": "In ωB97M-V the form found of AsH2(NHtBu)⁺ lies 0.50 eV above AsH2 and NHtBu⁺ (rearranged), so it's at best metastable, and a loose complex of those would be lower.", "ωB97M-V": 7.91, "PBE0-D3(BJ)": 7.73, "r²SCAN-D4": 7.64, "B2GP-PLYP-D3(BJ)": 7.88, "CCSD(T)": 7.98}, {"member": "AsMe2(NHtBu) (X = Me)", "ωB97M-V": 7.44, "PBE0-D3(BJ)": 7.25, "r²SCAN-D4": 7.19, "B2GP-PLYP-D3(BJ)": 7.36, "CCSD(T)": 7.49}, {"member": "AsCl2(NHtBu) (X = Cl)", "note": "In ωB97M-V the form found of AsCl2(NHtBu)⁺ lies 0.91 eV above AsCl2 and NHtBu⁺ (rearranged), so it's at best metastable, and a loose complex of those would be lower.", "ωB97M-V": 8.63, "PBE0-D3(BJ)": 8.47, "r²SCAN-D4": 8.38, "B2GP-PLYP-D3(BJ)": 8.64, "CCSD(T)": 8.72}], "agreement": {"margin": 0.05, "all methods": {"on_each_member's_sign": {"agree": 3, "disagree": 0}, "on_each_pair's_order": {"agree": 3, "disagree": 0}}, "PBE0-D3(BJ) against ωB97M-V": {"on_each_member's_sign": {"agree": 3, "disagree": 0}, "on_each_pair's_order": {"agree": 3, "disagree": 0}, "mean_difference": -0.177, "mean_absolute_difference_as_percent_of_the_mean_size": 2.2, "mean_absolute_difference_in_changes_between_members_as_percent_of_their_mean_size": 2.5}, "r²SCAN-D4 against ωB97M-V": {"on_each_member's_sign": {"agree": 3, "disagree": 0}, "on_each_pair's_order": {"agree": 3, "disagree": 0}, "mean_difference": -0.257, "mean_absolute_difference_as_percent_of_the_mean_size": 3.2, "mean_absolute_difference_in_changes_between_members_as_percent_of_their_mean_size": 1.7}, "B2GP-PLYP-D3(BJ) against ωB97M-V": {"on_each_member's_sign": {"agree": 3, "disagree": 0}, "on_each_pair's_order": {"agree": 3, "disagree": 0}, "mean_difference": -0.0333, "mean_absolute_difference_as_percent_of_the_mean_size": 0.5, "mean_absolute_difference_in_changes_between_members_as_percent_of_their_mean_size": 7.6}, "CCSD(T) against ωB97M-V": {"on_each_member's_sign": {"agree": 3, "disagree": 0}, "on_each_pair's_order": {"agree": 3, "disagree": 0}, "mean_difference": 0.07, "mean_absolute_difference_as_percent_of_the_mean_size": 0.9, "mean_absolute_difference_in_changes_between_members_as_percent_of_their_mean_size": 3.4}}}, {"quantity": "the peak of the total cross section for ionisation by electrons, in Å²", "methods_and_checks": ["The binary-encounter-Bethe (BEB) model, on PySCF's Hartree–Fock orbitals with its threshold moved to DFT's ionisation energy, or on G₀W₀'s levels from ωB97X-D3(BJ). Both have core potentials beyond Ne. On 13 measured peak cross sections of main-group molecules (etchants, CO2 and halides of Si, Ga, Ge and Sn), BEB on Hartree–Fock's levels is off by a mean of 1.54 Å² (20.6%), and it misses the limits that were set beforehand (20% in values, 50% in their differences, and 85% of those with the right sign). On those 13, BEB on G₀W₀'s levels is off by 22.7%, and misses the limits too. On 7 more (alcohols, oxides of nitrogen and C2H2), which are too few to judge, the two are off by 12.5% and 20.6%, or 16.1% and 19.5% with a rough value for SiMe4."], "members": [{"member": "AsH2(NHtBu) (X = H)", "BEB on Hartree–Fock's levels": 17.4, "BEB on G₀W₀'s levels": 19.2}, {"member": "AsMe2(NHtBu) (X = Me)", "BEB on Hartree–Fock's levels": 22.7, "BEB on G₀W₀'s levels": 25.3}, {"member": "AsCl2(NHtBu) (X = Cl)", "BEB on Hartree–Fock's levels": 21.8, "BEB on G₀W₀'s levels": 24.6}], "agreement": {"BEB on G₀W₀'s levels against BEB on Hartree–Fock's levels": {"on_each_member's_sign": {"agree": 3, "disagree": 0}, "on_each_pair's_order": {"agree": 3, "disagree": 0}, "mean_difference": 2.4, "mean_absolute_difference_as_percent_of_the_mean_size": 11.6, "mean_absolute_difference_in_changes_between_members_as_percent_of_their_mean_size": 18.9}}}, {"quantity": "the mean static electronic polarisability, in Å³", "methods_and_checks": ["ωB97M-V without its VV10 term, in PySCF, with all electrons in x2c-TZVPPall and diffuse functions. The polarisability is the electronic part alone, from the dipole in small static fields. The check that follows covers only the members that are marked as within it. On 16 measured polarisabilities (of hydrides, halides, three metallocenes and OsO4), ωB97M-V is off by a mean of 0.31 Å³ (3.6%), which passes the limit of 6% that was set beforehand, as do its trends."], "members": [{"member": "AsH2(NHtBu) (X = H)", "ωB97M-V": 13.6}, {"member": "AsMe2(NHtBu) (X = Me)", "ωB97M-V": 17.6}, {"member": "AsCl2(NHtBu) (X = Cl)", "ωB97M-V": 17.7}]}]}